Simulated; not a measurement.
{"formula": "Ag2As2Se5", "space_group": "C2/m", "property": "phonon spectrum", "method": {"name": "harmonic phonons by finite displacements in r²SCAN+rVV10", "program": "Our DFT code for the forces and phonopy 4.13 for the interpolation, with our own scripts for the force constants and sums", "known_error": "In our tests of r²SCAN, 11 of 136 crystals with a measured structure had an imaginary mode, and in 7 crystals whose lowest mode was at 20i to 73i cm⁻¹, VASP's lay within 9 cm⁻¹ of it."}, "notes": ["The force constants are from frozen waves at 6 distinct wavevectors, on a superlattice that is at least 7 Å across. The softest waves were calculated again with more k-points. One further wave was calculated apart, and the interpolation doesn't use it.", "The electrons are smeared by 0.15 eV, which weakens any anomaly that comes from the Fermi surface.", "The k-points can move a metal's low modes far: in our tests a denser mesh raised one by half in one metal, and made a large imaginary one real in another.", "Wavevectors q are in the reciprocal axes of the conventional cell."], "caution": "Some of these results are doubtful; see the notes after them.", "values": {"has_imaginary_modes": null, "highest_frequency_cm-1": 281, "optical_frequencies_at_gamma_cm-1": [27, 44, 48, 51, 53, 62, 70, 77, 80, 86, 87, 123, 125, 160, 171, 188, 193, 202, 204, 205, 234, 238, 279, 280], "frequencies_at_zone_boundary_cm-1": {"q = (1, 0, 0)": [17, 19, 22, 29, 31, 45, 50, 56, 60, 73, 74, 76, 82, 89, 126, 126, 158, 170, 188, 192, 201, 205, 206, 235, 236, 278, 281], "q = (0, 0, 1/2)": [17, 29, 29, 37, 41, 53, 58, 58, 61, 70, 70, 76, 85, 114, 123, 124, 145, 171, 187, 192, 204, 205, 206, 236, 242, 277, 278], "q = (1, 0, 1/2)": [18, 29, 29, 39, 49, 50, 52, 52, 63, 69, 73, 78, 87, 116, 120, 125, 142, 170, 188, 192, 203, 205, 206, 237, 241, 276, 279], "q = (1/2, 1/2, 0)": [34, 37, 55, 56, 58, 61, 73, 79, 79, 83, 92, 100, 111, 112, 120, 129, 131, 176, 190, 202, 205, 208, 208, 230, 230, 241, 245], "q = (1/2, 1/2, 1/2)": [37, 38, 52, 55, 56, 57, 62, 68, 75, 78, 85, 86, 105, 108, 124, 130, 149, 175, 191, 198, 204, 206, 209, 230, 230, 246, 246]}, "dispersion_cm-1": {"(ζ, 0, 0)": {"ζ = 0": [0, 0, 0, 27, 44, 48, 51, 53, 62, 70, 77, 80, 86, 87, 123, 125, 160, 171, 188, 193, 202, 204, 205, 234, 238, 279, 280], "ζ = 1/2*": [10, 13, 19, 25, 38, 47, 51, 57, 59, 71, 76, 78, 83, 89, 124, 125, 159, 171, 188, 193, 202, 204, 205, 234, 237, 279, 281], "ζ = 1": [17, 19, 22, 29, 31, 45, 50, 56, 60, 73, 74, 76, 82, 89, 126, 126, 158, 170, 188, 192, 201, 205, 206, 235, 236, 278, 281]}, "(0, ζ, 0)": {"ζ = 0": [0, 0, 0, 27, 44, 48, 51, 53, 62, 70, 77, 80, 86, 87, 123, 125, 160, 171, 188, 193, 202, 204, 205, 234, 238, 279, 280], "ζ = 1/2*": [35, 36, 53, 58, 59, 60, 73, 79, 79, 83, 92, 100, 111, 112, 120, 129, 130, 176, 189, 202, 205, 208, 208, 230, 230, 241, 245], "ζ = 1": [17, 19, 22, 29, 31, 45, 50, 56, 60, 73, 74, 76, 82, 89, 126, 126, 158, 170, 188, 192, 201, 205, 206, 235, 236, 278, 281]}, "(0, 0, ζ)": {"ζ = 0": [0, 0, 0, 27, 44, 48, 51, 53, 62, 70, 77, 80, 86, 87, 123, 125, 160, 171, 188, 193, 202, 204, 205, 234, 238, 279, 280], "ζ = 1/4*": [9, 19, 29, 41, 43, 45, 52, 55, 58, 71, 75, 78, 80, 105, 121, 124, 154, 171, 188, 193, 203, 205, 206, 235, 240, 278, 279], "ζ = 1/2": [17, 29, 29, 37, 41, 53, 58, 58, 61, 70, 70, 76, 85, 114, 123, 124, 145, 171, 187, 192, 204, 205, 206, 236, 242, 277, 278]}}, "density_of_states": {"bin_width_cm-1": 20, "percent_of_modes": [2, 10, 14, 14, 6, 9, 5, 4, 2, 11, 10, 7, 4, 3, 0], "percent_imaginary": 0.8}, "mean_frequency_cm-1": null, "zero_point_energy_meV_per_atom": null, "vibrational_entropy_J_per_K_mol_atoms": null, "isochoric_heat_capacity_J_per_K_mol_atoms": null}, "structure": {"cell": {"a": 19.225, "b": 3.589, "c": 6.806, "beta": 102.89}, "sites": [["Ag", "4i", 0.4047, 0, 0.0417], ["As", "4i", 0.1025, 0, 0.5066], ["Se", "2a", 0, 0, 0], ["Se", "4i", 0.1745, 0, 0.8437], ["Se", "4i", 0.3319, 0, 0.6194]], "relaxed_in": "r²SCAN+rVV10", "starting_structure": "a calculated one from the Alexandria database"}, "ground_state": {"method": "r²SCAN+rVV10", "program": "our DFT code", "energy_above_hull_meV_per_atom": 96, "magnetic_order": "none"}, "notes_on_the_results": {"notes": ["It isn't settled whether any mode is imaginary. Although no mode is imaginary at the wavevectors that were calculated, the interpolation makes 0.8% of the modes between them imaginary, down to 18i cm⁻¹. Calculated directly at q = (1/4, 1/4, −1/2), where it gave 18i, the lowest mode is 39 cm⁻¹. At its other dips, calculated directly, the lowest mode is 29 cm⁻¹ at q = (1, 1/5, 0).", "The zone's boundary is listed only where a wave doubles the cell. The softest mode there has 45% of its kinetic energy on Se, 29% on As and 26% on Ag, and moves the atoms mostly along c.", "The sums over the modes don't count as values, since they need every mode to be real, which is in doubt. With every imaginary mode, which is 0.8% of all, taken as a real one of the same size, the sums over the zone give a mean frequency of 127 cm⁻¹, a zero-point energy of 23.6 meV per atom, and at 298 K an entropy of 43.7 and a heat capacity of 23.9 J/(K·mol of atoms). The lowest gap in the spectrum runs from 160 to 170 cm⁻¹.", "The dispersion's lines are in the reciprocal axes of the conventional cell, and run from Γ up to the wave that doubles the primitive cell. A point with * is interpolated, which is least sure for the lowest branches, and can make a real mode imaginary. On a superlattice under 10 Å across, a low mode with * can be off by half or more, as one was in our test of HfVGe. Here the interpolation may well make the lowest modes too soft."]}, "run_times": {"this_property": ["Our DFT code, r²SCAN+rVV10 single point, 144 runs: from 11 s (9 atoms, 288 k-points) to 6.0 min (45 atoms, 75 k-points) on 16 vCPUs, summing to 4.0 h.", "phonopy, phonon spectrum and thermal properties from given force constants (9 atoms): 1 s on 4 vCPUs (AMD EPYC).", "phonopy, phonon density of states from given force constants (9 atoms): 1 s on 4 vCPUs (AMD EPYC).", "phonopy, phonon dispersion from given force constants (9 atoms): 1 s on 4 vCPUs (AMD EPYC).", "Together these used 63 vCPU-hours."]}}